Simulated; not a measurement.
{"material": "amorphous SiO₂/largely crystalline HfO₂ with an oxide layer of 75% La and 25% P", "family": "dipole layers between amorphous silica and largely crystalline hafnia", "design": {"dopant": "La", "codopant": "P", "share": 25}, "added_cations_1e14_per_cm2": {"La": 5.44, "P": 1.81}, "method": "Learned potentials made this structure. NEP89 quenched the two films, and PET-MAD relaxed them, and then, with every mass set to 25 u, melted the middle of the stack at 5000 K, held it at 3200 K for 4.5 ps, cooled it to 1400 K in 9 ps and then to 100 K, and relaxed it. r²SCAN at 500 eV (PAW, Γ point, dipole correction) then relaxed it for up to 12 steps, towards 0.12 eV/Å. Atoms tagged 0 stayed where the potentials put them, and those tagged 2 moved as one body. The undoped stacks' and crystalline oxides' values were calculated beforehand in the DFT code, with the same PAW files. A threshold shift is the vacuum step of a blank, which is the same stack with a layer of HfO₂, less this stack's. In trials with P alone, no chain of bonds joined the silica to the hafnia in 3 of 16 cells. The shift of such a cell is that of two separate faces with the oxide between them, and not of a bonded gate stack.", "check_against_measurements": "This method missed its check: for six elements, differences between mean shifts were 0.32 V off, where 0.25 was allowed and predicting no change gives 0.44. That supports a large change's direction, and not its size. The other quantities are unchecked. No measured shift was compared for P.", "limits": "There is no silicon channel, gate metal or fixed charge, and the layer was put at the interface by hand. The potentials have no explicit long-range electrostatics. PET-MAD's energies favour large dipoles more than r²SCAN's do, so it probably exaggerates differences between layers. The slab's free faces can set its gap. The melt's height is fixed by an assumed volume for each oxide, which the added thickness mostly repeats.", "note": "This is one small glass. Its step scatters from glass to glass by 0.6 to 1.2 V, depending on the layer, so only the mean of many is a prediction. A state's shares are as the DFT code divides it among the atoms, and another division would give other shares.", "zero_of_the_shifts": "The blank only adds HfO₂ to HfO₂, which should shift nothing, yet its vacuum step lies 0.26 ± 0.05 V from that of the stack with no layer, for an unknown cause. So the zero of these shifts is unsure by about that much, and those from the blank were mostly more negative than the measured ones.", "threshold_shift_of_all_cells_V": {"mean": -0.515, "standard_error": 0.074, "cells": 128, "mean_from_the_stack_with_no_layer": -0.25}, "r2SCAN": {"vacuum_step_hafnia_less_silica_eV": -0.712, "slab_gap_eV": 4.297, "highest_filled_state_shares": {"Si": 0.0, "O": 0.87, "Hf": 0.01, "La": 0.12, "P": 0.0}, "lowest_empty_state_shares": {"Si": 0.01, "O": 0.44, "Hf": 0.23, "La": 0.32, "P": 0.0}, "threshold_shift_V": -0.768, "largest_force_left_eV_per_angstrom": 0.077, "dopants": {"La": {"effective_coordination_number": 4.75, "oxygen_bond_angstrom": 2.372, "share_of_its_oxygens_on_Si": 0.25, "share_of_its_oxygens_on_Hf": 0.62}, "P": {"effective_coordination_number": 3.93, "oxygen_bond_angstrom": 1.539, "share_of_its_oxygens_on_Si": 0.38, "share_of_its_oxygens_on_Hf": 0.0}}, "Si_O_Si_bridges": 42, "oxygens_on_one_Si": 12, "O_O_bonds": 0}, "structure_from_the_learned_potentials": {"cell_angstrom": [10.5, 10.5, 30.0], "elements": "Si O Si O O O O O O Si O O Si O O O Si O O O Si O O O Si O O O O O Si O Si Si Si Si Si Si O O O O O Si Si O O O Si O O Si O Si Si O O Si O Si O O O O Si O O O O O Si O O Hf O O O O O O O O Hf Hf O Hf O O Hf O O O O O O O O O Hf Hf Hf Hf Hf Hf Hf O Hf O O O O O Hf Hf Hf Hf O O O Hf O O O Hf O O O Hf O O O O O Hf Hf O O O O Hf O Hf O O O O O La O La O O O O La La P O O O O La O P O La", "tags": "0010100110000100011111110000010100001110001101101101011001100100011011102112212211121121212121122212121112211112112122112222112222121221121212211111111111111111111111", "positions_angstrom": [[4.132, 8.754, 6.004], [2.688, 8.373, 5.302], [7.544, 10.285, 12.783], [7.721, 10.191, 6.365], [8.038, 8.837, 12.26], [3.812, 10.216, 6.611], [1.936, 1.716, 6.122], [4.134, 2.821, 10.312], [1.479, 1.617, 17.089], [5.612, 3.394, 6.715], [0.353, 2.418, 8.212], [10.269, 0.332, 6.718], [8.254, 7.881, 8.539], [9.299, 2.799, 10.42], [8.756, 3.938, 7.974], [3.432, 5.638, 8.422], [9.342, 2.672, 8.805], [7.76, 3.577, 12.38], [1.904, 9.252, 12.013], [4.124, 0.214, 10.539], [2.981, 8.046, 11.651], [6.014, 4.672, 10.709], [6.704, 2.198, 10.41], [1.329, 6.191, 9.948], [0.407, 1.832, 6.674], [3.043, 1.366, 8.391], [9.001, 9.326, 8.522], [4.945, 4.82, 6.292], [0.233, 7.231, 5.623], [2.207, 6.782, 12.283], [9.237, 6.753, 6.062], [3.273, 7.873, 10.071], [8.638, 3.799, 6.347], [2.546, 6.866, 9.047], [3.883, 5.871, 6.867], [1.753, 7.31, 6.149], [0.826, 6.212, 11.509], [4.527, 10.253, 12.02], [1.852, 1.572, 10.714], [9.83, 2.774, 5.846], [2.514, 5.866, 5.972], [5.71, 3.415, 8.32], [5.8, 10.236, 17.039], [8.252, 3.469, 17.332], [7.04, 8.724, 6.146], [5.591, 4.704, 13.311], [7.562, 10.401, 14.362], [8.46, 1.379, 8.327], [5.608, 3.305, 9.909], [8.419, 0.989, 12.087], [4.424, 7.41, 6.892], [8.418, 7.414, 11.583], [5.634, 8.903, 5.341], [6.733, 4.834, 12.166], [8.008, 2.356, 11.342], [9.16, 6.843, 7.685], [8.917, 5.226, 5.634], [3.236, 1.487, 9.976], [7.952, 7.403, 10.03], [3.354, 1.25, 6.823], [6.888, 8.104, 7.667], [10.022, 7.2, 11.637], [7.098, 3.296, 6.05], [4.581, 2.198, 6.311], [8.854, 0.055, 7.477], [9.719, 3.382, 16.688], [8.089, 0.056, 18.981], [1.863, 7.658, 7.769], [7.548, 6.221, 12.287], [4.365, 8.633, 12.251], [0.204, 2.115, 16.144], [8.114, 7.74, 5.399], [9.231, 1.595, 24.644], [7.043, 1.715, 19.36], [0.21, 5.197, 20.796], [6.422, 1.593, 24.694], [9.232, 5.098, 24.642], [7.418, 2.07, 17.183], [1.492, 3.344, 22.882], [3.987, 8.594, 24.645], [5.303, 8.651, 20.316], [0.453, 6.91, 18.9], [1.594, 1.618, 19.275], [0.026, 10.342, 24.271], [0.486, 10.331, 19.021], [4.301, 3.322, 20.574], [3.982, 1.6, 24.64], [2.922, 5.01, 20.933], [7.859, 1.595, 23.171], [8.123, 1.718, 21.027], [4.023, 6.843, 22.685], [2.882, 1.623, 21.018], [9.238, 8.596, 24.645], [5.465, 5.088, 20.885], [2.97, 6.878, 19.139], [3.979, 5.098, 24.646], [6.421, 5.093, 24.695], [4.017, 3.351, 22.685], [6.96, 5.107, 19.411], [5.276, 6.844, 24.271], [9.552, 6.905, 20.564], [2.611, 5.096, 23.169], [9.725, 3.421, 20.662], [1.649, 8.546, 19.255], [4.348, 6.793, 20.53], [6.742, 3.345, 22.881], [0.029, 6.844, 24.266], [0.094, 6.943, 15.047], [8.177, 8.618, 20.974], [0.606, 3.392, 19.12], [0.801, 2.845, 14.826], [9.268, 3.343, 22.687], [1.658, 5.193, 19.193], [7.677, 0.19, 16.289], [7.859, 5.095, 23.171], [4.166, 10.271, 20.642], [9.271, 10.343, 22.687], [1.172, 5.095, 24.692], [9.691, 0.845, 16.001], [9.516, 10.282, 20.534], [1.172, 1.594, 24.698], [6.428, 8.596, 24.696], [6.745, 10.344, 22.879], [5.271, 3.345, 24.269], [3.398, 0.438, 13.07], [5.778, 3.387, 19.042], [6.747, 6.846, 22.884], [5.279, 10.343, 24.269], [1.495, 10.345, 22.882], [4.022, 10.341, 22.688], [0.145, 1.572, 20.785], [9.272, 6.846, 22.684], [3.167, 3.267, 18.938], [2.614, 8.596, 23.171], [2.608, 1.595, 23.172], [8.176, 5.016, 21.07], [2.184, 5.053, 17.212], [1.498, 6.846, 22.877], [0.182, 8.599, 20.774], [0.022, 3.343, 24.271], [8.412, 3.395, 19.025], [7.864, 8.595, 23.172], [1.178, 8.593, 24.694], [2.836, 8.659, 21.02], [8.256, 6.638, 19.06], [2.062, 8.837, 17.251], [7.277, 4.725, 17.216], [1.362, 5.258, 15.036], [4.768, 3.132, 15.149], [1.113, 2.688, 12.455], [5.527, 6.388, 18.722], [8.36, 8.94, 16.767], [0.495, 4.868, 12.275], [6.019, 0.137, 12.354], [4.454, 4.517, 17.179], [0.085, 8.836, 16.008], [4.335, 4.183, 14.12], [5.427, 1.343, 20.464], [3.145, 0.034, 18.94], [3.221, 3.738, 13.195], [3.871, 5.407, 14.95], [3.459, 10.455, 16.621], [2.263, 9.356, 14.597], [2.026, 10.123, 13.311], [0.807, 0.475, 13.386], [6.917, 8.431, 18.58]]}, "structure_after_r2SCAN": {"cell_angstrom": [10.5, 10.5, 30.0], "elements": "Si O Si O O O O O O Si O O Si O O O Si O O O Si O O O Si O O O O O Si O Si Si Si Si Si Si O O O O O Si Si O O O Si O O Si O Si Si O O Si O Si O O O O Si O O O O O Si O O Hf O O O O O O O O Hf Hf O Hf O O Hf O O O O O O O O O Hf Hf Hf Hf Hf Hf Hf O Hf O O O O O Hf Hf Hf Hf O O O Hf O O O Hf O O O Hf O O O O O Hf Hf O O O O Hf O Hf O O O O O La O La O O O O La La P O O O O La O P O La", "tags": "0010100110000100011111110000010100001110001101101101011001100100011011102112212211121121212121122212121112211112112122112222112222121221121212211111111111111111111111", "positions_angstrom": [[4.132, 8.754, 6.004], [2.688, 8.373, 5.302], [7.707, 10.333, 12.788], [7.721, 10.191, 6.365], [8.196, 8.863, 12.319], [3.812, 10.216, 6.611], [1.936, 1.716, 6.122], [4.173, 2.823, 10.318], [1.605, 2.076, 17.146], [5.612, 3.394, 6.715], [0.353, 2.418, 8.212], [10.269, 0.332, 6.718], [8.254, 7.881, 8.539], [9.329, 2.865, 10.4], [8.756, 3.938, 7.974], [3.432, 5.638, 8.422], [9.342, 2.672, 8.805], [7.808, 3.586, 12.398], [2.037, 9.335, 12.129], [4.253, 0.225, 10.467], [3.036, 8.108, 11.637], [6.051, 4.68, 10.743], [6.759, 2.222, 10.416], [1.364, 6.153, 9.941], [0.407, 1.832, 6.674], [3.043, 1.366, 8.391], [9.001, 9.326, 8.522], [4.945, 4.82, 6.292], [0.233, 7.231, 5.623], [2.264, 6.837, 12.257], [9.237, 6.753, 6.062], [3.232, 7.932, 10.04], [8.638, 3.799, 6.347], [2.546, 6.866, 9.047], [3.883, 5.871, 6.867], [1.753, 7.31, 6.149], [0.892, 6.223, 11.506], [4.702, 10.249, 11.93], [1.938, 1.527, 10.778], [9.83, 2.774, 5.846], [2.514, 5.866, 5.972], [5.71, 3.415, 8.32], [6.002, 10.648, 17.054], [8.403, 3.913, 17.335], [7.04, 8.724, 6.146], [5.748, 4.816, 13.393], [7.747, 10.582, 14.354], [8.46, 1.379, 8.327], [5.65, 3.317, 9.923], [8.556, 1.016, 12.031], [4.424, 7.41, 6.892], [8.504, 7.447, 11.589], [5.634, 8.903, 5.341], [6.816, 4.868, 12.181], [8.074, 2.388, 11.34], [9.16, 6.843, 7.685], [8.917, 5.226, 5.634], [3.288, 1.477, 9.976], [7.983, 7.448, 10.048], [3.354, 1.25, 6.823], [6.888, 8.104, 7.667], [10.102, 7.216, 11.6], [7.098, 3.296, 6.05], [4.581, 2.198, 6.311], [8.854, 0.055, 7.477], [9.875, 3.818, 16.678], [8.293, 0.539, 19.042], [1.863, 7.658, 7.769], [7.652, 6.241, 12.275], [4.48, 8.635, 12.15], [0.352, 2.53, 16.179], [8.114, 7.74, 5.399], [9.443, 2.095, 24.679], [7.234, 2.189, 19.392], [0.408, 5.672, 20.836], [6.634, 2.093, 24.729], [9.444, 5.598, 24.677], [7.598, 2.495, 17.198], [1.704, 3.844, 22.918], [4.199, 9.094, 24.68], [5.483, 9.152, 20.334], [0.638, 7.385, 18.956], [1.767, 2.098, 19.317], [0.238, 10.842, 24.306], [0.687, 10.818, 19.098], [4.497, 3.825, 20.606], [4.194, 2.1, 24.675], [3.122, 5.52, 20.986], [8.071, 2.095, 23.206], [8.312, 2.244, 21.057], [4.235, 7.343, 22.72], [3.079, 2.126, 21.04], [9.45, 9.096, 24.68], [5.665, 5.592, 20.916], [3.163, 7.346, 19.156], [4.191, 5.598, 24.681], [6.633, 5.593, 24.73], [4.229, 3.851, 22.72], [7.154, 5.586, 19.43], [5.488, 7.344, 24.306], [9.747, 7.377, 20.601], [2.823, 5.596, 23.204], [9.9, 3.902, 20.688], [1.819, 9.013, 19.296], [4.537, 7.292, 20.559], [6.954, 3.845, 22.917], [0.241, 7.344, 24.302], [0.24, 7.352, 15.01], [8.374, 9.097, 21.003], [0.774, 3.868, 19.146], [0.957, 3.189, 14.836], [9.48, 3.843, 22.723], [1.84, 5.656, 19.239], [7.853, 0.606, 16.261], [8.071, 5.595, 23.206], [4.35, 10.77, 20.673], [9.483, 10.843, 22.722], [1.384, 5.595, 24.727], [9.834, 1.276, 15.986], [9.716, 10.769, 20.578], [1.384, 2.094, 24.733], [6.64, 9.096, 24.732], [6.957, 10.844, 22.914], [5.483, 3.845, 24.304], [3.658, 0.498, 13.021], [5.958, 3.872, 19.079], [6.959, 7.346, 22.919], [5.491, 10.843, 24.304], [1.707, 10.845, 22.918], [4.234, 10.841, 22.723], [0.34, 2.066, 20.835], [9.484, 7.346, 22.72], [3.339, 3.849, 18.983], [2.826, 9.096, 23.206], [2.82, 2.095, 23.207], [8.369, 5.492, 21.094], [2.312, 5.554, 17.217], [1.71, 7.346, 22.912], [0.374, 9.078, 20.823], [0.234, 3.843, 24.306], [8.591, 3.869, 19.024], [8.076, 9.095, 23.207], [1.39, 9.093, 24.729], [3.029, 9.154, 21.046], [8.458, 7.102, 19.087], [2.176, 9.332, 17.295], [7.437, 5.174, 17.212], [1.461, 5.619, 15.045], [4.857, 3.434, 15.338], [1.376, 2.758, 12.553], [5.722, 6.882, 18.747], [8.594, 9.422, 16.817], [0.597, 4.89, 12.297], [6.189, 0.102, 12.296], [4.596, 5.088, 17.227], [0.273, 9.274, 15.933], [4.466, 4.388, 14.207], [5.623, 1.824, 20.497], [3.354, 0.548, 18.951], [3.41, 3.857, 13.264], [3.989, 5.689, 14.892], [3.673, 10.87, 16.654], [2.73, 9.366, 14.643], [2.351, 10.167, 13.425], [1.179, 0.56, 13.708], [7.142, 8.919, 18.65]]}, "run_times": ["melt and quench of 2 cells with the learned potential PET-MAD, 64 runs (166 atoms): 2,518 to 6,995 s each on 4 vCPUs (AMD EPYC, Intel Xeon).", "r²SCAN relaxation, 128 runs (166 atoms): 120 to 967 s each on 16 vCPUs (AMD EPYC, Intel Xeon).", "HSE06 single point, 4 runs (166 atoms): 465 to 1,938 s each on 16 vCPUs (AMD EPYC, Intel Xeon)."]}